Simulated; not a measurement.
{"guest": "Ni", "face": "Al(111)", "about": "Ni in place of Al, from the face inwards. That bears on whether it gathers at the face of a growing film of Al, or is buried in it.", "method": "Plane-wave PAW DFT in VASP 6.6.1, with its usual datasets at 450 eV. rev-vdW-DF2 made the structures, from the proposals of the learned potential PET-MAD. RPBE, BEEF-vdW and r²SCAN+rVV10 are single points on those, with all lengths scaled to each one's own lattice. The face is an ideal one, in a small cell with no other defect, and energies are electronic unless they say otherwise. The slab is Al42, 11.7 Å thick with its lowest 14 atoms held, in a cell of 0.49 nm² by 25.2 Å. Its k-mesh is 3×3 for structures and 7×7 for energies, which are extrapolated from a Gaussian smearing of 0.2 eV, and have a dipole correction. The slab's runs have no spin, and each state was tested for a magnet from one start in rev-vdW-DF2. Against rev-vdW-DF2's, lengths are +0.6% in RPBE, -0.4% in BEEF-vdW, -1.3% in r²SCAN+rVV10. The guest is counted from ferromagnetic solid Ni, and the atom that it replaces from solid Al.", "search": "One Al atom was replaced in each of 3 of its planes. At each site, PET-MAD relaxed 32 starts up to 1.5 Å off the site, and DFT the lowest one or two that stayed within 2.4 Å of it and left the other atoms on theirs. Any structure in which whole planes of the film had slid was set aside, even if lower, since these values are for the unfaulted film. The guest may be lower between the atoms, on top of the face, or where a neighbour has filled the site, none of which is sought here, and nor is any barrier.", "known_errors": ["Our check against measurements, mostly quoted ones, had only lone atoms in pure metals, with no halogen and only two on a lattice site. It added the interstitials' zero-point energies. For the deepest H's energy against the enthalpy of solution in the bulk, in 14 cases (H), rev-vdW-DF2 was off by a mean 0.11 eV (24% of their mean size), and by 21% in the changes between them, which met our mark. The first figure is 42% in RPBE, 52% in BEEF-vdW and 23% in r²SCAN+rVV10. For the face's state against the deepest, beside the enthalpy of segregation, in 15 cases (C, S, Si and H), rev-vdW-DF2 was off by a mean 0.29 eV (23% of their mean size), and by 56% in the changes between them, which missed our mark. The first figure is 25% in RPBE, 25% in BEEF-vdW and 30% in r²SCAN+rVV10. Those on a lattice site were off by 0.70 eV (50%) and 0.75 eV (79%), against measurements that we had marked beforehand as weak.", "In random samples, the differences between a case's states and tops moved by a mean 0.01 eV (1% of their mean size) and at most 0.10 eV, in 174 cases, with two more k-points each way in rev-vdW-DF2. Lone atoms' formation energies then moved by a mean 0.01 eV (1% of their mean size) and at most 0.14 eV, in 171 cases. The Bader charges' grid wasn't tested.", "Our DFT code, a second code with its own datasets, differed on the energies between states and tops by a mean 0.02 eV (1% of their mean size) and at most 0.14 eV, in 122 cases, and in r²SCAN+rVV10 by a mean 0.02 eV (1% of their mean size) and at most 0.15 eV, in 122 cases. It didn't repeat the formation energies.", "On lattice sites, a larger slab moved those differences in rev-vdW-DF2 by a mean 0.11 eV (13% of their mean size) and at most 0.53 eV, in 18 cases, and the formation energies by a mean 0.09 eV (5% of their mean size) and at most 0.59 eV, in 20 cases.", "Between the atoms, a larger slab moved those differences in rev-vdW-DF2 by a mean 0.08 eV (4% of their mean size) and at most 0.37 eV, in 9 cases, and the formation energies by a mean 0.05 eV (4% of their mean size) and at most 0.20 eV, in 9 cases.", "With three times the starts, on the same potential, 1 of 119 states and 1 of 15 tops were new or over 0.05 eV lower."], "sites": [{"site_under_the_outermost_atoms_Å": 0.0, "the_guest_lies": "in the site", "formation_energy_eV": {"rev-vdW-DF2": -0.54, "RPBE": -0.6, "BEEF-vdW": -0.66, "r²SCAN+rVV10": -0.53, "range": "0.13 eV, 22% of their mean size", "signs": "agree"}, "energy_over_that_at_4.7_Å_eV": {"rev-vdW-DF2": 0.17, "RPBE": 0.15, "BEEF-vdW": 0.14, "r²SCAN+rVV10": 0.16, "range": "0.03 eV, 19% of their mean size", "signs": "agree"}, "in_rev-vdW-DF2": {"move_off_the_site_Å": 0.44, "height_over_the_clean_face's_outermost_atoms_Å": -0.44, "nearest_neighbours_Å": {"Al": [2.48, 2.48, 2.48, 2.8, 2.8, 2.81, 2.81, 2.81, 2.82]}, "bader_charge_e": -1.39, "largest_move_of_a_film_atom_Å": 0.12, "it_and_its_neighbours_Å": "Ni 0.00 0.00 -0.44; Al -1.58 0.33 -2.32; Al 1.08 1.20 -2.32; Al 0.51 -1.54 -2.32; Al 0.52 2.71 0.02; Al -2.61 -0.92 0.02; Al -2.09 1.82 0.05; Al 2.10 -1.81 0.02; Al 2.63 0.89 0.05; Al -0.53 -2.73 0.05"}}, {"site_under_the_outermost_atoms_Å": 2.4, "the_guest_lies": "in the site", "formation_energy_eV": {"rev-vdW-DF2": -0.64, "RPBE": -0.68, "BEEF-vdW": -0.74, "r²SCAN+rVV10": -0.64, "range": "0.10 eV, 15% of their mean size", "signs": "agree"}, "energy_over_that_at_4.7_Å_eV": {"rev-vdW-DF2": 0.07, "RPBE": 0.07, "BEEF-vdW": 0.06, "r²SCAN+rVV10": 0.04, "range": "0.03 eV, of values near zero", "signs": "agree"}, "in_rev-vdW-DF2": {"move_off_the_site_Å": 0.08, "height_over_the_clean_face's_outermost_atoms_Å": -2.47, "nearest_neighbours_Å": {"Al": [2.69, 2.7, 2.7, 2.76, 2.77, 2.78, 2.79, 2.8, 2.81, 2.87, 2.88, 2.91]}, "bader_charge_e": -0.96, "largest_move_of_a_film_atom_Å": 0.1, "it_and_its_neighbours_Å": "Ni 0.00 0.00 -2.47; Al -1.56 0.32 -4.64; Al 0.53 -1.52 -4.63; Al 1.08 1.21 -4.63; Al -2.60 -0.94 -2.38; Al -2.09 1.81 -2.35; Al -0.49 -2.74 -2.36; Al 0.52 2.74 -2.38; Al 2.14 -1.80 -2.38; Al 2.65 0.92 -2.35; Al -1.01 -1.18 -0.06; Al -0.47 1.51 -0.06; Al 1.59 -0.31 -0.05"}}, {"site_under_the_outermost_atoms_Å": 4.7, "the_guest_lies": "in the site", "formation_energy_eV": {"rev-vdW-DF2": -0.71, "RPBE": -0.75, "BEEF-vdW": -0.79, "r²SCAN+rVV10": -0.68, "range": "0.11 eV, 15% of their mean size", "signs": "agree"}, "in_rev-vdW-DF2": {"move_off_the_site_Å": 0.13, "height_over_the_clean_face's_outermost_atoms_Å": -4.83, "nearest_neighbours_Å": {"Al": [2.74, 2.74, 2.75, 2.76, 2.76, 2.77, 2.79, 2.8, 2.8, 2.8, 2.81, 2.81]}, "bader_charge_e": -0.95, "largest_move_of_a_film_atom_Å": 0.22, "it_and_its_neighbours_Å": "Ni 0.00 0.00 -4.83; Al -1.06 -1.20 -2.61; Al -0.51 1.53 -2.61; Al 1.58 -0.32 -2.61; Al 0.52 -1.52 -7.08; Al -1.57 0.32 -7.08; Al 1.07 1.22 -7.08; Al -0.52 -2.74 -4.80; Al -2.64 -0.91 -4.81; Al -2.11 1.83 -4.80; Al 2.12 -1.83 -4.81; Al 2.65 0.92 -4.80; Al 0.54 2.76 -4.81"}}], "run_times": ["rev-vdW-DF2 single points on a crystal at several volumes in VASP, 2 runs (1 atoms): 356 to 364 s each on 16 vCPUs (AMD EPYC).", "RPBE single points on a crystal at several volumes in VASP, 2 runs (1 atoms): 19 to 41 s each on 16 vCPUs (AMD EPYC).", "BEEF-vdW single points on a crystal at several volumes in VASP, 2 runs (1 atoms): 347 to 380 s each on 16 vCPUs (AMD EPYC).", "r²SCAN+rVV10 single points on a crystal at several volumes in VASP, 2 runs (1 atoms): 100 to 106 s each on 16 vCPUs (AMD EPYC).", "a search with the learned potential PET-MAD, 4 runs (42 atoms): 40 to 60 s each on 16 vCPUs (AMD EPYC).", "rev-vdW-DF2 relaxation of a slab in VASP, with the learned potential PET-MAD choosing the steps, 5 runs (42 atoms): 191 to 358 s each on 16 vCPUs (AMD EPYC, Intel Xeon).", "rev-vdW-DF2 single point on a slab in VASP, with Bader's charges by critic2, 4 runs (42 atoms): 266 to 492 s each on 16 vCPUs (AMD EPYC, Intel Xeon).", "RPBE, BEEF-vdW and r²SCAN+rVV10 single points on a slab in VASP, 4 runs (42 atoms): 1,180 to 2,824 s each on 16 vCPUs (AMD EPYC, Intel Xeon).", "rev-vdW-DF2 test for spin in VASP, 4 runs (42 atoms): 405 to 1,948 s each on 16 vCPUs (AMD EPYC, Intel Xeon)."]}